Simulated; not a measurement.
{"formula": "Li3BaP2", "space_group": "C2/m", "property": "effective masses", "method": {"name": "r²SCAN without spin–orbit coupling or phonons, as the bare bands' conductivity masses, averaged over each edge's carriers at 300 K", "program": "The DFT code and BoltzTraP2 26.3.1", "known_error": "In our tests against HSE06 with spin–orbit coupling, r²SCAN's mean masses were 8% off for the electrons of 12 semiconductors and 13% off for the holes of nine, which were mostly too light."}, "notes": ["A carrier's mass is the harmonic mean over directions.", "The distance to the next band is the least at one k-point, among the states within 0.1 eV of the edge.", "Coordinates of k are in the reciprocal axes of the conventional cell."], "values": {"electron_mass_mₑ": 0.68, "electron_masses_by_direction_mₑ": {"along c": 0.33, "along b": 0.79, "normal to the bc plane": 12}, "electron_density_of_states_mass_mₑ": 2.1, "effective_density_of_conduction_states_at_300_K_per_cm3": 7.8e+19, "conduction_bottom_at": "zone-boundary point k = (0.5, 0.5, −0.5)", "distance_to_the_next_conduction_band_eV": 0.86, "hole_mass_mₑ": 0.73, "hole_masses_by_direction_mₑ": {"along b": 0.36, "at 4° from c": 0.8, "at 4° from the normal to the bc plane": 8.6}, "hole_density_of_states_mass_mₑ": 1.6, "effective_density_of_valence_states_at_300_K_per_cm3": 5e+19, "valence_top_at": "near k = (0.62, 0, −0.46)", "distance_to_the_next_valence_band_eV": 0.19}, "structure": {"cell": {"a": 15.398, "b": 4.352, "c": 7.717, "beta": 113.84}, "sites": [["Li", "4i", 0.0246, 0, 0.3444], ["Li", "4i", 0.3195, 0, 0.552], ["Li", "4i", 0.3986, 0, 0.3082], ["Ba", "4i", 0.1533, 0, 0.0865], ["P", "4i", 0.1717, 0, 0.6515], ["P", "4i", 0.4843, 0, 0.8443]], "relaxed_in": "r²SCAN", "starting_structure": "a calculated one from the Alexandria database"}, "ground_state": {"method": "r²SCAN", "program": "dft", "energy_above_hull_meV_per_atom": 5, "magnetic_order": "none"}, "notes_on_the_results": {"notes": ["The remaining notes are on the crystal's structure and ground state.", "At its size, the gap in r²SCAN is typically 20 to 40% too narrow, by our tests, and can be under half the real one."]}, "run_times": {"this_property": ["r²SCAN single point with band energies, 5 runs (12 atoms, 96 k-points): from 7 s (bands at 72 k-points) to 11 s (bands at 320 k-points) on 16 vCPUs (AMD EPYC), summing to 45 s.", "r²SCAN single point with band energies (12 atoms, 96 k-points, bands at 2 k-points): 7 s on 4 vCPUs (AMD EPYC).", "BoltzTraP2, band interpolation and Boltzmann transport (12 atoms, 3 bands, 587 irreducible k-points): 5 s on 4 vCPUs (Intel Xeon).", "Together these used 13 vCPU-minutes."]}}